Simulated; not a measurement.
{"formula": "ScGeNbO6", "space_group": "P4_2nm", "property": "infrared spectrum", "method": {"name": "r²SCAN, from the harmonic vibrations at Γ and the Born charges", "program": "dft", "known_error": "In our tests of r²SCAN on 200 measured infrared and Raman lines of 41 crystals, half of the frequencies were within 1.6% and nine in ten within 7%, soft ones worst, but no intensity was compared with a measurement."}, "notes": ["By symmetry, the optical modes are 3B1 + 9B2, seen in Raman spectra alone; 8A1 + 14E, seen in both Raman and infrared spectra; and 3A2, seen in neither.", "Only a few kinds of bond are examined in naming a mode's motion, so it may also stretch others.", "The lines are at their harmonic, transverse frequencies. Stability away from Γ wasn't calculated. Intensities are areas, averaged over directions and for a mole of the formula as it's written. A relative one has the largest as 100, and is null where symmetry forbids the line. Brackets give the direction of the field that is absorbed. Only the main shares of the kinetic energy are given.", "The remaining notes are on the crystal's structure and ground state.", "The gap in r²SCAN is typically 20 to 30% too narrow, by our tests."], "caution": "Some of these results are doubtful; see the notes after them.", "structure": {"cell": {"a": 4.654, "c": 9.133}, "sites": [["Sc", "2a", 0, 0, 0], ["Ge", "2a", 0, 0, 0.3301], ["Nb", "2a", 0, 0, 0.6676], ["O", "4c", 0.1835, 0.1835, 0.4888], ["O", "4c", 0.1957, 0.1957, 0.1779], ["O", "4c", 0.2078, 0.2078, 0.8186]], "relaxed_in": "r²SCAN", "starting_structure": "a calculated one from the Alexandria database"}, "values": {"infrared_active_lines": 22, "strongest_line_cm-1": 230, "its_intensity_km_per_mol": 2580, "total_intensity_km_per_mol": 12864, "highest_polar_longitudinal_frequency_cm-1": 804, "lines": [{"frequency_cm-1": 84, "symmetry": "E (⊥ c)", "relative_intensity": 0, "raman_active": true, "kinetic_energy": "Nb 61%, Ge 18%, Sc 16%"}, {"frequency_cm-1": 137, "symmetry": "B1", "relative_intensity": null, "raman_active": true, "kinetic_energy": "O 100%"}, {"frequency_cm-1": 144, "symmetry": "E (⊥ c)", "relative_intensity": 5, "raman_active": true, "kinetic_energy": "Sc 48%, Ge 42%"}, {"frequency_cm-1": 176, "symmetry": "B2", "relative_intensity": null, "raman_active": true, "kinetic_energy": "Nb 39%, Ge 30%, Sc 24%"}, {"frequency_cm-1": 191, "symmetry": "A2", "relative_intensity": null, "raman_active": false, "kinetic_energy": "O 100%"}, {"frequency_cm-1": 230, "symmetry": "E (⊥ c)", "relative_intensity": 100, "raman_active": true, "kinetic_energy": "O 47%, Sc 24%, Nb 21%"}, {"frequency_cm-1": 252, "symmetry": "E (⊥ c)", "relative_intensity": 2, "raman_active": true, "kinetic_energy": "O 44%, Nb 28%, Sc 16%"}, {"frequency_cm-1": 260, "symmetry": "E (⊥ c)", "relative_intensity": 87, "raman_active": true, "kinetic_energy": "Ge 46%, O 32%"}, {"frequency_cm-1": 261, "symmetry": "A2", "relative_intensity": null, "raman_active": false, "kinetic_energy": "O 100%"}, {"frequency_cm-1": 286, "symmetry": "B2", "relative_intensity": null, "raman_active": true, "kinetic_energy": "Ge 41%, Nb 34%, O 25%"}, {"frequency_cm-1": 288, "symmetry": "E (⊥ c)", "relative_intensity": 0, "raman_active": true, "kinetic_energy": "O 79%"}, {"frequency_cm-1": 311, "symmetry": "E (⊥ c)", "relative_intensity": 8, "raman_active": true, "kinetic_energy": "O 66%, Sc 26%"}, {"frequency_cm-1": 328, "symmetry": "B1", "relative_intensity": null, "raman_active": true, "kinetic_energy": "O 100%"}, {"frequency_cm-1": 333, "symmetry": "A1 (∥ c)", "relative_intensity": 81, "raman_active": true, "kinetic_energy": "Nb 32%, O 31%, Sc 22%"}, {"frequency_cm-1": 339, "symmetry": "E (⊥ c)", "relative_intensity": 4, "raman_active": true, "kinetic_energy": "Sc 31%, Ge 24%, O 24%"}, {"frequency_cm-1": 349, "symmetry": "B2", "relative_intensity": null, "raman_active": true, "kinetic_energy": "Sc 56%, O 24%"}, {"frequency_cm-1": 356, "symmetry": "A1 (∥ c)", "relative_intensity": 41, "raman_active": true, "kinetic_energy": "Ge 31%, Sc 28%, Nb 22%"}, {"frequency_cm-1": 374, "symmetry": "A1 (∥ c)", "relative_intensity": 40, "raman_active": true, "kinetic_energy": "Sc 33%, Ge 29%, O 22%"}, {"frequency_cm-1": 417, "symmetry": "E (⊥ c)", "relative_intensity": 2, "raman_active": true, "kinetic_energy": "O 92%"}, {"frequency_cm-1": 433, "symmetry": "E (⊥ c)", "relative_intensity": 2, "raman_active": true, "kinetic_energy": "O 94%"}, {"frequency_cm-1": 434, "symmetry": "B1", "relative_intensity": null, "raman_active": true, "kinetic_energy": "O 100%"}, {"frequency_cm-1": 450, "symmetry": "A2", "relative_intensity": null, "raman_active": false, "kinetic_energy": "O 100%"}, {"frequency_cm-1": 468, "symmetry": "E (⊥ c)", "relative_intensity": 1, "raman_active": true, "kinetic_energy": "O 94%"}, {"frequency_cm-1": 469, "symmetry": "B2", "relative_intensity": null, "raman_active": true, "kinetic_energy": "O 91%"}, {"frequency_cm-1": 501, "symmetry": "E (⊥ c)", "relative_intensity": 73, "raman_active": true, "kinetic_energy": "O 92%"}, {"frequency_cm-1": 502, "symmetry": "A1 (∥ c)", "relative_intensity": 6, "raman_active": true, "kinetic_energy": "O 100%", "motion": "stretches Ge–O"}, {"frequency_cm-1": 523, "symmetry": "B2", "relative_intensity": null, "raman_active": true, "kinetic_energy": "O 93%", "motion": "stretches Ge–O"}, {"frequency_cm-1": 528, "symmetry": "E (⊥ c)", "relative_intensity": 5, "raman_active": true, "kinetic_energy": "O 95%", "motion": "stretches Ge–O"}, {"frequency_cm-1": 543, "symmetry": "A1 (∥ c)", "relative_intensity": 3, "raman_active": true, "kinetic_energy": "O 97%"}, {"frequency_cm-1": 612, "symmetry": "A1 (∥ c)", "relative_intensity": 0, "raman_active": true, "kinetic_energy": "O 100%", "motion": "stretches Nb–O"}, {"frequency_cm-1": 622, "symmetry": "E (⊥ c)", "relative_intensity": 35, "raman_active": true, "kinetic_energy": "O 94%", "motion": "stretches Nb–O and Ge–O"}, {"frequency_cm-1": 630, "symmetry": "B2", "relative_intensity": null, "raman_active": true, "kinetic_energy": "O 97%", "motion": "stretches Nb–O"}, {"frequency_cm-1": 703, "symmetry": "B2", "relative_intensity": null, "raman_active": true, "kinetic_energy": "O 81%", "motion": "stretches Ge–O"}, {"frequency_cm-1": 717, "symmetry": "A1 (∥ c)", "relative_intensity": 0, "raman_active": true, "kinetic_energy": "O 99%", "motion": "stretches Ge–O"}, {"frequency_cm-1": 731, "symmetry": "B2", "relative_intensity": null, "raman_active": true, "kinetic_energy": "O 84%", "motion": "stretches Nb–O"}, {"frequency_cm-1": 794, "symmetry": "A1 (∥ c)", "relative_intensity": 1, "raman_active": true, "kinetic_energy": "O 100%", "motion": "stretches Nb–O and Ge–O"}, {"frequency_cm-1": 829, "symmetry": "B2", "relative_intensity": null, "raman_active": true, "kinetic_energy": "O 98%", "motion": "stretches Nb–O and Ge–O"}]}, "ground_state": {"method": "r²SCAN", "program": "dft", "energy_above_hull_meV_per_atom": 64, "magnetic_order": "none"}, "notes_on_the_results": {"notes": ["The second strongest line, at 260 cm⁻¹, is 87% as strong as the strongest, so a small error could make them change places.", "The Born charges, as means over directions and each element's atoms, are 4.23 for Sc, 4.82 for Ge, 6.86 for Nb and −2.65 for O. A line's dipole needn't follow from the mean Born charges, since their principal values run from −4.52 to −1.32 for O."]}, "run_times": {"this_property": ["r²SCAN DFPT Γ-point phonons, permittivity and Born charges with their ground state (18 atoms, 64 k-points, further k-points of its own for the field's response): 58 s on 16 vCPUs (Intel Xeon)."]}}